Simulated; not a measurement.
{"formula": "SrPdIrO6", "space_group": "P-31c", "property": "lattice thermal conductivity", "of": {"temperature_K": 300}, "method": {"name": "the phonons' Boltzmann equation with three-phonon, four-phonon and isotope scattering but none by spins, and wave-like tunnelling between branches, on forces from r²SCAN", "program": "The DFT code, phono3py 4.13 and FourPhonon 1.3, with our own scripts for the force constants", "known_error": "In our test of r²SCAN near 300 K on 44 crystals that are bonded in three dimensions, it lay typically 13% above single crystals' measured values and 50% above polycrystals', and one in ten was off by a factor of 2. None of those was a metal or a magnet, or held hydrogen."}, "notes": ["The crystal is taken as perfectly ordered, and any mixing of its elements on one kind of site, as in a solid solution, would usually lower the conductivity, and greatly if their masses differ widely.", "The conductivity is a mean over directions, for the perfect lattice as it is at 0 K, whether or not that survives to this temperature.", "The force constants were fitted to the forces in 76 randomly displaced supercells, with Born charges found by perturbation theory with PBEsol+U, on the crystal as relaxed in that, with a U of 2.5 eV on Ir.", "The forces are those of the antiferromagnetic state that was calculated, at 0 K. Heat that the spins carry is left out, and so is their scattering of phonons. That scattering would lower the lattice's part, above all where the spins are disordered. In our test at 300 K, MnF₂, MnO and MnTe, and NiO and Fe₂O₃ with a U, came out at 0.7 to 1.4 times their measured conductivities, but Cr₂O₃ at 3.4 times.", "The strongest bonds set the cubic forces' share, which says little of a loosely held atom.", "The carriers' medians are weighted by the heat that each mode carries, and that of the free path needn't be the product of the other two. These medians follow whichever modes still carry the heat, so more scattering can raise them.", "The carriers' speed along a direction is only its part that way, and the figures that name no direction are of the mean.", "Branches are counted from the lowest at each wavevector.", "The phonons' mesh has 405 wavevectors, and a listed mode's share of the heat is that of all its equivalent wavevectors together. The modes nearest Γ also stand for the longer waves that the mesh misses, so their shares, and those of the lowest frequencies, depend on the mesh.", "Tunnelling between branches is in the conductivity, and is left out of the shares of the heat and of the medians.", "The heat capacity and the diffusivity too are the vibrations' alone.", "Wavevectors q are in the reciprocal axes of the conventional cell.", "The values leave out spin–orbit coupling.", "The remaining notes are on the crystal's structure and ground state.", "The magnetic orders were compared without spin–orbit coupling, which is strong on Ir, and can change which is lowest.", "r²SCAN can choose the wrong magnetic order, or give one to a crystal that really has none."], "caution": "Some of these results are doubtful; see the notes after them.", "values": {"conductivity_W_per_m_K": 6.3, "conductivity_by_axis_W_per_m_K": {"a": 7.8, "b": 7.8, "c": 3.4}, "isotopically_pure_conductivity_W_per_m_K": 6.3, "conductivity_in_100_nm_grains_W_per_m_K": 4.5, "conductivity_by_axis_within_one_100_nm_grain_W_per_m_K": {"a": 5.6, "b": 5.6, "c": 2.3}, "frequency_below_which_heat_is_carried_in_100_nm_grains_cm-1": {"50%": 72, "90%": 197}, "percent_of_heat_by_the_lowest_three_branches_in_100_nm_grains": 44, "lattice_thermal_diffusivity_mm2_per_s": 2.8, "isochoric_heat_capacity_MJ_per_m3_K": 2.24, "heat_carriers": {"median_free_path_nm": 26, "median_speed_km_per_s": 2.4, "median_lifetime_ps": 12, "percent_of_heat_capacity_that_carries_half_the_heat": 2.3}, "heat_carriers_along_the_best_direction": {"median_speed_km_per_s": 2.0, "median_lifetime_ps": 11, "percent_of_heat_capacity_that_carries_half_the_heat": 1.4}, "heat_carriers_along_the_worst_direction": {"median_speed_km_per_s": 1.6, "median_lifetime_ps": 14, "percent_of_heat_capacity_that_carries_half_the_heat": 0.77}, "frequency_below_which_heat_is_carried_cm-1": {"50%": 66, "90%": 156}, "percent_of_heat_by_frequency_cm-1": {"0 to 25": 5, "25 to 50": 26, "50 to 75": 29, "75 to 100": 21, "100 to 125": 4, "125 to 150": 3, "150 to 175": 4, "175 to 200": 0, "200 to 225": 3, "over 225": 4}, "percent_of_heat_by_branch": {"1": 14, "2": 15, "3": 23, "4": 11, "5": 12, "6": 8, "7 to 54": 17}, "modes_that_carry_the_most_heat": [{"branch": 3, "at": "q = (1/9, 0, 0)", "equivalent_wavevectors": 6, "frequency_cm-1": 46, "speed_km_per_s": 5.4, "lifetime_ps": 38, "percent_of_heat": 8.6}, {"branch": 3, "at": "q = (1/9, 0, 1/5)", "equivalent_wavevectors": 12, "frequency_cm-1": 51, "speed_km_per_s": 4.9, "lifetime_ps": 14, "percent_of_heat": 4.2}, {"branch": 2, "at": "q = (1/9, 0, 1/5)", "equivalent_wavevectors": 12, "frequency_cm-1": 27, "speed_km_per_s": 2.8, "lifetime_ps": 28, "percent_of_heat": 2.6}, {"branch": 1, "at": "q = (1/9, 0, 1/5)", "equivalent_wavevectors": 12, "frequency_cm-1": 24, "speed_km_per_s": 2.4, "lifetime_ps": 36, "percent_of_heat": 2.5}, {"branch": 3, "at": "q = (0, 0, 1/5)", "equivalent_wavevectors": 2, "frequency_cm-1": 25, "speed_km_per_s": 3.9, "lifetime_ps": 76, "percent_of_heat": 2.4}, {"branch": 5, "at": "q = (1/9, 1/9, 0)", "equivalent_wavevectors": 6, "frequency_cm-1": 76, "speed_km_per_s": 5.0, "lifetime_ps": 16, "percent_of_heat": 2.1}, {"branch": 5, "at": "q = (1/9, 0, 2/5)", "equivalent_wavevectors": 12, "frequency_cm-1": 63, "speed_km_per_s": 3.8, "lifetime_ps": 12, "percent_of_heat": 1.6}, {"branch": 6, "at": "q = (2/9, −1/9, 1/5)", "equivalent_wavevectors": 6, "frequency_cm-1": 83, "speed_km_per_s": 4.9, "lifetime_ps": 12, "percent_of_heat": 1.5}], "heat_capacity_weighted_anharmonic_linewidth_percent_of_frequency": 0.98, "cubic_forces_at_classical_thermal_displacements_percent_of_harmonic": 14, "four_phonon_percent_of_heat_carrying_phonons_scattering": 5, "tunnelling_percent_of_conductivity": 3}, "structure": {"cell": {"a": 5.199, "c": 10.728}, "sites": [["Sr", "2b", 0, 0, 0], ["Pd", "2c", "1/3", "2/3", 0.25], ["Ir", "2d", "2/3", "1/3", 0.25], ["O", "12i", 0.0093, 0.3746, 0.6504]], "relaxed_in": "r²SCAN", "starting_structure": "a calculated one from the Alexandria database"}, "ground_state": {"method": "r²SCAN", "program": "dft", "energy_above_hull_meV_per_atom": 0, "magnetic_order": "antiferromagnetic"}, "notes_on_the_results": {"notes": ["The conductivity would be 5% higher without four-phonon scattering, and unchanged in the relaxation-time approximation.", "Our own correction for the longest sound waves, which phono3py's mesh samples poorly, gives 10% of the conductivity.", "The grains' walls are taken to scatter every phonon. The conductivity in grains includes 0.19 W/(m K) of tunnelling, which was calculated again with the walls' scattering added to the modes' widths. The values by axis within one grain include tunnelling.", "Tunnelling isn't calculated again for the mean values without four-phonon scattering and with one isotope of each element, but is held at 0.19 W/(m K).", "By the fitted force constants, the lowest optical mode at Γ is 57 cm⁻¹, moving the atoms mostly perpendicular to c, with 50% of its kinetic energy on Ir, 27% on Pd and 24% on O; and the lowest mode of the waves that double the cell, at A, is 38 cm⁻¹, moving the atoms mostly perpendicular to c, with 43% of its kinetic energy on Ir, 23% on Pd, 21% on O and 13% on Sr. Under 40 cm⁻¹ the fit can be off by tens of cm⁻¹, and can hide a weak instability. A mode can be low because its atoms are heavy, so these shares needn't show which atom is held most loosely.", "A separate calculation of its harmonic spectrum, by frozen waves, found no imaginary mode at its own wavevectors.", "The remaining notes are on the crystal's structure and ground state.", "Without a U, the gap in r²SCAN of a compound with moments on an open d shell can be several times too narrow."]}, "run_times": {"this_property": ["Drawing of randomly displaced supercells: 3 s on 4 vCPUs (AMD EPYC).", "r²SCAN single point, 82 runs (spin-polarised): from 15 s (54 atoms, 2×2×2 k-mesh) to 87 s (90 atoms, 8 k-points) on 16 vCPUs, summing to 52 min.", "PBEsol+U single point, 14 runs (18 atoms, spin-polarised): from 9 s (32 k-points, light settings) to 39 s (256 k-points) on 4 vCPUs (AMD EPYC), summing to 5.5 min.", "PBEsol+U search for the lowest filling of the orbitals, 2 runs (18 atoms, 12 k-points, spin-polarised, light settings): 7 to 9 s each on 4 vCPUs (AMD EPYC).", "PBEsol+U relaxation (18 atoms, 75 k-points, spin-polarised, 5 steps): 15 s on 16 vCPUs (AMD EPYC).", "PBEsol+U single point with band energies, 3 runs (18 atoms, 196 k-points, spin-polarised): from 18 s (bands at 37 k-points) to 29 s (bands at 87 k-points) on 16 vCPUs (AMD EPYC), summing to 66 s.", "PBEsol+U DFPT permittivity and Born charges with their ground state (18 atoms, 196 k-points, further k-points of its own for the field's response, spin-polarised): 86 s on 16 vCPUs (AMD EPYC).", "phono3py and FourPhonon, phonon Boltzmann transport with three-phonon scattering and randomly sampled four-phonon processes, after a fit of force constants to given forces (18 atoms, 405 three-phonon q-points): 3.0 min on 16 vCPUs (AMD EPYC).", "Together these used 16 vCPU-hours."]}}